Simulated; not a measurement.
{"formula": "La2Zn2Ge", "space_group": "C2/m", "property": "magnetic moments under pressure", "method": {"name": "r²SCAN, from cells of slightly less and more volume with the shape and atoms relaxed, at 0 K", "program": "dft", "known_error": "In our tests of r²SCAN on three strongly magnetic metals, the net moment's fall with pressure was within 12% of the measured one in two of them, but three times too small in YFe₂, and in 29 crystals whose d ln m/d ln V was 1 or more, another meta-GGA found no magnetic order in half, and typically differed by a factor of two in the rest."}, "caution": "Some of these results are doubtful; see the notes after them.", "values": {"log_moment_slope_with_log_volume": null, "hydrostatic_bulk_modulus_GPa": 57.4}, "structure": {"cell": {"a": 11.536, "b": 4.216, "c": 11.445, "beta": 114.75}, "sites": [["La", "4i", 0.097, 0, 0.3975], ["La", "4i", 0.2992, 0, 0.8616], ["Zn", "4i", 0.0317, 0, 0.9104], ["Zn", "4i", 0.3684, 0, 0.3761], ["Ge", "4i", 0.4264, 0, 0.1815]], "relaxed_in": "r²SCAN", "starting_structure": "a calculated one from the Alexandria database"}, "ground_state": {"method": "r²SCAN", "program": "dft", "energy_above_hull_meV_per_atom": 74, "magnetic_order": "ferromagnetic", "kind_of_order_is_decided_in_this_method": false}, "notes_on_the_results": {"notes": ["With 2% less and more volume (steps of 0.02 in ln V), and the shape and atoms relaxed, in the same magnetic order, the pressure changes by +1.17 and −1.13 GPa, which is a bulk modulus of 57.4 GPa. Each 1% of volume changes a by 0.30%, b by 0.23% and c by 0.35%, and the angles too.", "The integral of the spin density's size, which is 0.20 μB per atom, changes by −2.37% when squeezed and by +0.28% when stretched. Those make no single slope, as where the spin state changes. The squeezed side alone gives a d ln m/d ln V of 1.19 and the stretched side 0.14, and neither counts as a result.", "Its elastic constants didn't settle whether the structure is mechanically stable, and these results are for it with its symmetry kept.", "The remaining notes are on the crystal's structure and ground state.", "The magnetic order is undecided, since the lowest states are too close to rank with confidence. DFT often gives a metal weak moments that the real one lacks, so this one's may not be real."]}, "run_times": {"this_property": ["r²SCAN relaxation in a fixed cell, 9 runs (10 atoms, 400 k-points, spin-polarised): from 75 s (2 steps) to 2.7 min (4 steps) on 16 vCPUs (Intel Xeon), summing to 18 min."]}}